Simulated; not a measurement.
{"formula": "CsSn2MoF8", "space_group": "P-1", "property": "relaxed structure and formation energy", "method": {"name": "r²SCAN+U (U = 2.7 eV on Mo)", "program": "dft", "known_error": "On oxides and halides with a U in our tests, it missed measured formation enthalpies by 0.03 eV per atom and volumes by 1% on average. Its competing phases and elements may have used any of our builds. Put on one zero, their energies agreed within 0.13 meV per atom in nine of ten, but about one magnetic run in fifty ended in another state."}, "notes": ["DFT took every step of the relaxation. No distortion of lower symmetry was looked for, except any that an order of spins or orbitals brings, so the crystal may be unstable against one.", "The values with spin–orbit coupling rest on a further run, with no atom moved and the spins started along c. All the others leave it out.", "The hull is built from a list of measured and predicted phases of these elements, in the same method. Most of those were relaxed by a learned potential and then loosely by DFT, which in a few left the potential's cell as it was.", "The energies of the metals with a U, and of O₂, F₂ and Cl₂, each have a shift that is fitted to measured formation enthalpies.", "In our tests on fluorides of Cr and Co, the method favoured the metal's higher valence by about 0.2 eV per metal atom, which bears on the energy above the hull.", "A label such as F1 counts that element's sites, in the structure's order.", "The formation energy is relative to bcc Cs, grey Sn, Mo's fitted energy and F₂'s fitted energy.", "Our list of phases has no other structure of this formula, so none was compared.", "The gap in r²SCAN+U may be too narrow, but a U on Mo or W can also open a gap in a crystal that is really a metal.", "r²SCAN+U can choose the wrong magnetic order, or give one to a crystal that really has none."], "caution": "Some of these results are doubtful; see the notes after them.", "values": {"formation_energy_eV_per_atom": -2.644, "energy_above_hull_meV_per_atom": 31, "band_gap_eV": 3.23, "gap_is_direct": false, "least_direct_gap_eV": 3.54, "density_g_per_cm3": 4.47, "volume_Å3_per_atom": 19.13, "magnetic_order": "ferromagnetic", "kind_of_order_is_decided_in_this_method": false, "net_moment_μB_per_formula_unit": 3.0, "formation_energy_with_spin_orbit_eV_per_atom": -2.638, "band_gap_with_spin_orbit_eV": 3.21, "dimensions_of_bonding": 3, "is_polar": false, "nearest_neighbours_Å": {"Sn–F": 2.0, "Mo–F": 2.07, "Cs–F": 2.93}, "neighbours": {"Cs": "8 F at 2.93 to 3.23 Å [2 more F at 3.52 Å]", "Sn": "4 F at 2.00 to 2.31 Å [SnF₄, all to one side, with angles of 76 to 152°]", "Mo": "6 F (2 at 2.07 and 4 at 2.08 Å) [MoF₆ octahedron, angles 84 to 96°]", "F1 and F2": "1 Mo at 2.07 to 2.08 Å, 1 Sn at 2.28 to 2.31 Å (Mo–F–Sn 129 to 131°) and 1 Cs at 3.04 to 3.21 Å", "F3": "1 Mo at 2.08 Å and 1 Sn at 2.13 Å (Mo–F–Sn 152°)", "F4": "1 Sn at 2.00 Å and 2 Cs at 2.93 and 3.23 Å"}, "shortest_distances_of_other_pairs_Å": {"Sn–Sn": 3.36, "Sn–Mo": 3.95}, "lowest_mixture_of_other_formulas": [{"formula": "CsMoF4", "space_group": "P2_1/c", "share_of_atoms": 0.5, "formation_energy_eV_per_atom": -2.93, "structure_is_from": "Alexandria"}, {"formula": "SnF2", "space_group": "Pbcn", "share_of_atoms": 0.5, "formation_energy_eV_per_atom": -2.42, "structure_is_from": "our own calculations"}], "energy_above_that_mixture_meV_per_atom": 31, "lower_form_from_a_second_start": {"space_group": "P-1", "cell": {"a": 7.001, "b": 5.167, "c": 7.017, "alpha": 78.45, "beta": 108.58, "gamma": 80.28}, "sites": [["Cs", "1c", 0, -0.5, 0], ["Sn", "2i", 0.5645, 0.7727, 0.2498], ["Mo", "1b", 0, 0, 0.5], ["F", "2i", -0.1566, 0.911, 0.2255], ["F", "2i", 0.1692, 0.6014, 0.6455], ["F", "2i", 0.249, 0.112, 0.4431], ["F", "2i", 0.4447, 0.2166, 0.0657]]}}, "structure": {"cell": {"a": 5.566, "b": 5.122, "c": 8.129, "alpha": 86.51, "beta": 93.31, "gamma": 84.08}, "sites": [["Cs", "1a", 0, 0, 0], ["Sn", "2i", 0.4521, 0.4902, 0.2946], ["Mo", "1b", 0, 0, 0.5], ["F", "2i", 0.079, 0.6871, 0.356], ["F", "2i", 0.2526, 0.8563, 0.6909], ["F", "2i", 0.2711, 0.1645, 0.3765], ["F", "2i", 0.2952, 0.4245, 0.0749]], "relaxed_in": "r²SCAN+U (U = 2.7 eV on Mo)", "before_relaxation": {"source": "a calculated one from the Alexandria database", "space_group": "P-1", "cell": {"a": 5.481, "b": 5.567, "c": 8.34, "alpha": 85.65, "beta": 87.52, "gamma": 85.54}, "sites": [["Cs", "1a", 0, 0, 0], ["Sn", "2i", 0.4861, 0.4863, 0.2735], ["Mo", "1b", 0, 0, 0.5], ["F", "2i", 0.1552, 0.7705, 0.3265], ["F", "2i", 0.2409, 0.8575, 0.6808], ["F", "2i", 0.2536, 0.2607, 0.4277], ["F", "2i", 0.3201, 0.3593, 0.0831]]}}, "notes_on_the_results": {"notes": ["The lowest orders that were compared lie within 1 meV per magnetic atom of each other, so in this method the crystal would order only below about 10 K, if at all, unless other pairs of spins couple more strongly.", "The crystal's relaxation moved far from the starting structure.", "Through its 4 F, Sn shares corners with 3 Mo. Through its 6 F, Mo shares corners with 6 Sn. That count leaves out Cs.", "Started from a learned potential's guess instead, DFT relaxes the crystal into another form, with space group P-1 and 19.02 Å³ per atom, which is 16 meV per atom lower, and which the energy above the hull doesn't count. That form is ferromagnetic, with moments of up to 1.73 μB within atomic spheres.", "Neighbours in that form: Cs has 10 F (8 at 3.05 to 3.14 and 2 at 3.64 Å). Sn has 5 F at 2.18 to 2.38 Å. Mo has 6 F (4 at 2.06 and 2 at 2.07 Å) [MoF₆ octahedron, angles 78 to 102°]. F1 has 1 Mo at 2.07 Å, 1 Sn at 2.23 Å (Mo–F–Sn 110°) and 2 Cs at 3.14 and 3.64 Å. F2 and F3 have 1 Mo at 2.06 Å, 1 Sn at 2.26 to 2.38 Å (Mo–F–Sn 105 to 158°) and 1 Cs at 3.07 to 3.10 Å. F4 has 2 Sn at 2.18 and 2.26 Å (106° apart) and 1 Cs at 3.05 Å. The shortest Sn–Mo distance is 3.52 Å, Sn–Sn 3.55 Å and Cs–Mo 3.92 Å.", "The other values and the later notes are of the crystal, and not of that form.", "The SnF₂ in the mixture lies 4 meV per atom below a measured form, which is in space group C2/c (COD 1523455).", "The magnetic order is undecided, since the lowest states are too close to rank with confidence.", "The gap depends on the order: in r²SCAN+U and on the same k-points, another state, with opposed spins and no net moment, has a gap that is 0.06 eV wider.", "Occupations of the d shells' natural orbitals, out of 1 for each spin, with U = 2.7 eV on Mo: Mo, majority 0.99, 0.98 × 2, 0.23, 0.22 and minority 0.20, 0.19, 0.09, 0.08 × 2.", "The band gap runs from the top of the valence bands at the zone-boundary point k = (0, 0.5, 0) in the majority spin to the bottom of the conduction bands at Γ in the other. The least direct gap within one spin lies at a point near k = (0.34, −0.41, 0.03). Here k is in the reciprocal axes of the conventional cell."]}, "run_times": {"relaxation_and_ground_state": ["The learned potential PET-MAD, first guess at the structure, which DFT may not use (12 atoms): 13 s on 4 vCPUs (Intel Xeon).", "r²SCAN+U single point, 16 runs (12 atoms): from 5 s (36 k-points, light settings) to 23 s (45 k-points, spin-polarised) on 4 vCPUs, summing to 3.2 min.", "r²SCAN+U single point, 27 runs (spin-polarised): from 4 s (24 atoms, 18 k-points, light settings) to 40 s (24 atoms, 98 k-points) on 16 vCPUs, summing to 5.0 min.", "r²SCAN+U relaxation, 4 runs (12 atoms, spin-polarised): from 7 s (30 k-points, 2 steps) to 22 s (45 k-points, 9 steps) on 16 vCPUs, summing to 56 s.", "r²SCAN+U single point with band energies, 3 runs (12 atoms, 196 k-points, spin-polarised): from 21 s (bands at 156 k-points) to 30 s (bands at 30 k-points) on 16 vCPUs, summing to 76 s.", "r²SCAN+U single point with band energies (12 atoms, 30 k-points, bands at 17 k-points, spin-polarised): 17 s on 4 vCPUs (Intel Xeon).", "r²SCAN+U+SOC single point with band energies (12 atoms, 30 k-points, bands at 17 k-points): 20 s on 16 vCPUs (Intel Xeon).", "Together these used 2.3 vCPU-hours."]}}